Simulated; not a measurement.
{"formula": "SrLaAsSe", "space_group": "R3m", "property": "point defect", "of": {"defect": "C on As's site"}, "method": {"name": "DD-RSH-CAM supercell at one k-point, with the atoms held where r²SCAN+rVV10 left them after a search in PBEsol, and corrected for its size", "program": "VASP 6.6.1, with our DFT code for the band gap and the permittivities, and pydefect 0.10.1 for the correction", "known_error": "Four deep acceptors' levels were 0.4 to 1.2 eV deeper than measured."}, "notes": ["Charges from +1 to −1 were calculated, in a supercell of 48 atoms whose images lie 11.7 Å apart. There, at one mean-value k-point, away from Γ, VASP relaxed eight defect structures with PBEsol, and then, with r²SCAN+rVV10, the best at each charge that the defect held. A relaxation stops, often at its first step in the second functional, once it is predicted to gain under 4 meV more in the first or 8 meV in the second, and that gain is counted. One that runs out of steps may have up to 50 meV left. The size correction (after Kumagai and Oba) uses a static permittivity of 14.8 to 19.6 by axis.", "Only the nearest neighbours are listed, so longer bonds may be left out.", "The remaining notes are on the crystal's structure and ground state.", "The gap in r²SCAN+rVV10 is typically 20 to 30% too narrow, by our tests."], "caution": "Some of these results are doubtful; see the notes after them.", "values": {"host_band_gap_eV": 1.47, "stable_charges": [0, -1], "transition_levels": [{"charges": "0/-1", "above_valence_band_eV": 0.85, "below_conduction_band_eV": 0.62}]}, "structure": {"cell": {"a": 4.402, "c": 21.583}, "sites": [["Sr", "3a", 0, 0, 0], ["La", "3a", 0, 0, 0.4933], ["As", "3a", 0, 0, 0.753], ["Se", "3a", 0, 0, 0.2456]], "relaxed_in": "r²SCAN+rVV10", "starting_structure": "a calculated one from the Alexandria database"}, "ground_state": {"method": "r²SCAN+rVV10", "program": "our DFT code", "energy_above_hull_meV_per_atom": 65, "magnetic_order": "none"}, "notes_on_the_results": {"notes": ["VASP then ran DD-RSH-CAM on three of the defect's structures and on the perfect cell, with the atoms held. Those are the states that were stable in r²SCAN or might become so, and the hybrid hasn't tested any other charge. The valence-band top is the perfect cell's highest level, moved by r²SCAN's step from its k-point to the true top, and the gap of 1.5 eV is DD-RSH-CAM's by our DFT code. DD-RSH-CAM's share of exact exchange falls from 100% at short range to 13% at long range, which is the inverse of the crystal's electronic permittivity, and is half way between at 0.4 Å.", "As the Fermi level rises through the gap, the defect's charge goes from 0 to −1. (0/−1) lies 0.85 eV above the valence-band top and 0.62 eV below the conduction-band bottom. No positive state was found to be stable in the gap.", "Counting from the valence-band top, the study from r²SCAN+rVV10's energies, in HSE06's gap of 1.4 eV, has (0/−1) at 0.68 eV. That puts (0/−1) 0.68 eV below HSE06's conduction-band bottom.", "At a charge of −1, it has 3 La at 2.50 Å and 3 Sr at 3.31 to 3.34 Å, where As had 3 La at 3.00 Å and 3 Sr at 3.15 Å, and lies 0.4 Å off the site. At a charge of 0, with one unpaired electron and 69% of the atoms' spin on one C, it has 3 La at 2.47 to 2.64 Å, where As had 3 La at 3.00 Å and 3 Sr at 3.15 Å (of which 3 Sr are now 3.39 to 3.49 Å away), and lies 0.5 Å off the site.", "Much of the conduction-band bottom lies on La, whose 4f levels r²SCAN+rVV10 misplaces, so the defect's levels are less sure than usual."]}, "run_times": {"this_property": ["Our DFT code, r²SCAN DFPT permittivity and Born charges with their ground state (4 atoms, 196 k-points, further k-points of its own for the field's response): 71 s on 4 vCPUs (AMD EPYC).", "Our DFT code, RPA@r²SCAN dielectric matrix at one q-point with its ground state (4 atoms, 4 k-points, 1,084 empty bands, 150 eV screening cutoff): 10 s on 16 vCPUs (Intel Xeon).", "Our DFT code, DD-RSH-CAM single point (4 atoms, 108 k-points): 30 s on 16 vCPUs (Intel Xeon).", "Our DFT code, r²SCAN single point, 2 runs (4 atoms): 5 s (108 k-points) and 9 s (338 k-points) on 4 vCPUs (AMD EPYC).", "Our DFT code, r²SCAN single point with band energies, 3 runs (4 atoms): from 5 s (108 k-points, bands at 8 k-points) to 11 s (108 k-points, bands at 69 k-points) on 4 vCPUs (AMD EPYC), summing to 24 s.", "Our DFT code, HSE06 single point (4 atoms, 108 k-points): 16 s on 16 vCPUs (AMD EPYC).", "Our DFT code, r²SCAN DFPT Γ-point phonons, permittivity and Born charges with their ground state (4 atoms, 196 k-points, further k-points of its own for the field's response): 23 s on 16 vCPUs (AMD EPYC).", "pydefect, finite-size charge corrections, 13 runs: 2 to 4 s each on 4 vCPUs, summing to 34 s.", "Its runs, timed or not, include those on the perfect crystal, and the semilocal search for the defect's structures."]}}